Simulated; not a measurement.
{"material": "amorphous BeSiO₃ on 4H-SiC", "family": "amorphous insulators on GaN and silicon carbide", "design": {"channel": "4H-SiC", "host": "Be", "guest": "Si", "share": 0.5, "nitrogen": 0}, "what": "one cell of amorphous BeSiO₃", "formula": "Be26O78Si26", "method": "Quenched from the melt with the learned potential PET-MAD, which also gave the vibrations, and relaxed with its cell in r²SCAN (our DFT code). The gap with vibrations is from one snapshot, so its difference from the gap at rest is noisy. A gap is at Γ. It passes over one filled level for every 20 anions, and up to as many empty ones that are spread over fewer than ten atoms. The optical permittivity is from r²SCAN in VASP.", "check_against_measurements": {"summary": "Barriers for holes were compared with 18 photoemission values from three groups, mostly of simple oxides on GaN. A change of insulator within one group's values was 0.63 eV off, against 1.03 eV for predicting no change, but among the metal oxides alone it was hardly better than predicting no change. Barriers for electrons failed the same check (1.6 eV off, no better than no change), and oxynitrides, the interface's own dipole and the other properties are unchecked.", "properties": {"barrier for holes": {"bar": "missed, with an error in a change of 0.63 eV, where 0.5 was allowed and predicting no change gives 1.03", "least_change_taken_as_resolved": "0.65 eV"}}, "failed": {"barrier for electrons": "an error in a change of 1.63 eV, against a bar of 0.50 and 1.60 for predicting no change"}}, "known_limit": "Against 12 measured cases on GaN and SiC, ten of this method's conduction edges were within about 0.8 eV, as often high as low. MgO's was about 3 eV too low, and that of an oxide of Al and Ti 1.5 eV too high. So a change in the barrier for electrons between insulators was no better than predicting none.", "caveats": ["By our own rule, a cell is partly crystallised if its cations' strongest Bragg peak is over half a perfect crystal's. Glassy ones have 0.15 to 0.4 of it, and some lie between.", "The hybrid's gaps of these glasses can miss those of real films by about 2 eV either way. Silica's is 9.9 eV against a measured 8.9 (Afanas'ev and Stesmans, 2000), and MgO's barriers on GaN are 2.3 eV for holes and 0.1 for electrons, against a measured 1.2 and 2.8 (Supardan and colleagues, 2019)."], "quench_ps": 14.1, "partly_crystallised": false, "density_g_cm3": 2.207, "optical_permittivity_zz": 2.25, "gap_ev": {"r2scan": 5.717, "hse06": 6.848, "dielectric_dependent_pbe0": 9.578, "dielectric_dependent_pbe0_with_vibrations": 9.202}, "cations": {"Be": {"anions_around": 3.346, "median_bond_angstrom": 1.585}, "Si": {"anions_around": 4.038, "median_bond_angstrom": 1.621}}, "largest_force_left_ev_angstrom": 0.06, "structure_from_learned_potential": {"lattice_angstrom": [[11.861, 0.0, 0.0], [0.0, 11.861, 0.0], [0.0, 0.0, 11.861]], "sites_fractional": [["Si", 0.5149, 0.7709, 0.2643], ["O", 0.6162, 0.5708, 0.0875], ["O", 0.8757, 0.2162, 0.6863], ["Be", 0.1232, 0.3393, 0.5998], ["Si", 0.7811, 0.056, 0.4199], ["Be", 0.8509, 0.6005, 0.2243], ["O", 0.0081, 0.3074, 0.5366], ["O", 0.9281, 0.088, 0.1951], ["Si", 0.8371, 0.4391, 0.9284], ["O", 0.7331, 0.5406, 0.4685], ["O", 0.8787, 0.1516, 0.4537], ["Be", 0.2836, 0.9375, 0.8063], ["O", 0.2326, 0.8221, 0.7421], ["O", 0.1357, 0.7716, 0.0888], ["Si", 0.7634, 0.9814, 0.9006], ["O", 0.4609, 0.0606, 0.2186], ["O", 0.4018, 0.8483, 0.2314], ["O", 0.0528, 0.9712, 0.0527], ["Be", 0.3896, 0.0684, 0.3302], ["O", 0.7638, 0.4161, 0.0395], ["O", 0.5664, 0.6986, 0.9149], ["O", 0.8386, 0.7046, 0.3264], ["Si", 0.5055, 0.9875, 0.9032], ["O", 0.8817, 0.6903, 0.7243], ["O", 0.6262, 0.3667, 0.1879], ["Si", 0.9306, 0.9807, 0.1121], ["O", 0.9218, 0.4676, 0.6766], ["Be", 0.2259, 0.7742, 0.865], ["O", 0.9681, 0.4242, 0.9643], ["O", 0.7633, 0.107, 0.8431], ["Be", 0.4171, 0.6783, 0.6297], ["O", 0.7794, 0.3423, 0.8452], ["Be", 0.3946, 0.9485, 0.142], ["Si", 0.5252, 0.4826, 0.6858], ["Si", 0.1801, 0.5753, 0.5718], ["Si", 0.8624, 0.6711, 0.9888], ["O", 0.8285, 0.2753, 0.2351], ["Si", 0.5024, 0.1894, 0.7502], ["Be", 0.4832, 0.8819, 0.6752], ["O", 0.4793, 0.1075, 0.4144], ["Si", 0.7986, 0.6582, 0.4636], ["Be", 0.1205, 0.8463, 0.6724], ["Be", 0.8012, 0.1971, 0.5761], ["O", 0.302, 0.6501, 0.1429], ["Si", 0.4201, 0.3578, 0.0213], ["O", 0.8382, 0.9331, 0.3985], ["O", 0.1716, 0.8295, 0.5466], ["O", 0.0223, 0.8154, 0.3799], ["Be", 0.3999, 0.5671, 0.1725], ["O", 0.8334, 0.9858, 0.0172], ["O", 0.6893, 0.0779, 0.3251], ["O", 0.6746, 0.3476, 0.3845], ["O", 0.578, 0.775, 0.142], ["Si", 0.1684, 0.8993, 0.0527], ["O", 0.0999, 0.1055, 0.4818], ["Be", 0.5733, 0.6232, 0.8134], ["Si", 0.2586, 0.159, 0.6858], ["Be", 0.9972, 0.2929, 0.9881], ["Si", 0.1969, 0.6516, 0.052], ["Be", 0.2795, 0.7811, 0.622], ["Be", 0.0083, 0.5113, 0.0597], ["Be", 0.265, 0.9138, 0.2798], ["O", 0.0204, 0.2756, 0.1093], ["O", 0.1475, 0.6318, 0.4483], ["O", 0.9477, 0.7531, 0.9219], ["Be", 0.5641, 0.0868, 0.3167], ["O", 0.3702, 0.2302, 0.7404], ["O", 0.7273, 0.7557, 0.5173], ["O", 0.4206, 0.2346, 0.0747], ["O", 0.4016, 0.4415, 0.7081], ["O", 0.5735, 0.8181, 0.374], ["Si", 0.6922, 0.4154, 0.5], ["O", 0.6332, 0.945, 0.9238], ["O", 0.2771, 0.0173, 0.3599], ["O", 0.5845, 0.2927, 0.7552], ["O", 0.7536, 0.7393, 0.0298], ["Be", 0.4484, 0.1181, 0.0982], ["Be", 0.3239, 0.726, 0.2493], ["Si", 0.14, 0.7656, 0.4268], ["O", 0.7802, 0.3333, 0.5635], ["O", 0.8013, 0.4928, 0.2604], ["O", 0.5207, 0.1155, 0.6347], ["O", 0.3411, 0.3711, 0.915], ["Si", 0.0112, 0.2002, 0.4501], ["O", 0.6116, 0.4951, 0.7968], ["O", 0.5769, 0.4336, 0.5701], ["Be", 0.6229, 0.8252, 0.4963], ["O", 0.1855, 0.4438, 0.5674], ["Si", 0.8473, 0.2133, 0.8185], ["O", 0.9512, 0.2137, 0.9012], ["O", 0.0843, 0.6223, 0.661], ["Si", 0.7394, 0.3724, 0.2666], ["O", 0.4421, 0.999, 0.0252], ["O", 0.2317, 0.7921, 0.3269], ["O", 0.2552, 0.9523, 0.1472], ["Si", 0.9529, 0.2231, 0.211], ["O", 0.5868, 0.9096, 0.5984], ["Si", 0.6229, 0.6987, 0.0374], ["O", 0.9137, 0.6069, 0.1019], ["O", 0.1651, 0.2526, 0.6837], ["Be", 0.9033, 0.3513, 0.6195], ["O", 0.8115, 0.8886, 0.8135], ["O", 0.9193, 0.6336, 0.5197], ["Be", 0.4357, 0.1211, 0.5319], ["O", 0.4456, 0.6506, 0.2765], ["O", 0.125, 0.5423, 0.0774], ["O", 0.4377, 0.9209, 0.8023], ["O", 0.2942, 0.642, 0.6092], ["O", 0.9066, 0.871, 0.1937], ["O", 0.2444, 0.047, 0.7554], ["O", 0.8215, 0.5713, 0.9015], ["O", 0.5607, 0.3763, 0.9728], ["O", 0.0296, 0.242, 0.3225], ["Be", 0.6308, 0.3714, 0.845], ["Be", 0.6179, 0.0313, 0.5961], ["O", 0.2356, 0.6651, 0.9233], ["Si", 0.6339, 0.4372, 0.0739], ["Be", 0.2203, 0.0747, 0.4627], ["O", 0.4067, 0.8045, 0.6111], ["Be", 0.3508, 0.3613, 0.7903], ["O", 0.5161, 0.117, 0.8626], ["O", 0.5183, 0.6251, 0.6869], ["O", 0.7246, 0.083, 0.5468], ["Si", 0.9165, 0.8029, 0.7936], ["O", 0.0153, 0.8684, 0.7333], ["O", 0.2315, 0.8932, 0.9304], ["Si", 0.9492, 0.5967, 0.6498], ["O", 0.4174, 0.4561, 0.1148], ["Si", 0.9009, 0.8361, 0.3244], ["O", 0.3073, 0.1242, 0.5562]]}, "structure_after_r2scan": {"lattice_angstrom": [[11.937, -0.012, 0.164], [-0.012, 11.85, -0.44], [0.164, -0.44, 11.786]], "sites_fractional": [["Si", 0.5112, 0.7906, 0.2581], ["O", 0.5702, 0.5883, 0.0948], ["O", 0.8484, 0.1798, 0.6992], ["Be", 0.1227, 0.3453, 0.6103], ["Si", 0.7766, 0.0552, 0.4173], ["Be", 0.8619, 0.5992, 0.2242], ["O", 0.0051, 0.3045, 0.5558], ["O", 0.9334, 0.0814, 0.2275], ["Si", 0.8346, 0.4435, 0.9478], ["O", 0.7619, 0.5244, 0.4785], ["O", 0.8769, 0.1473, 0.4576], ["Be", 0.1704, 0.9388, 0.7961], ["O", 0.2373, 0.8191, 0.7307], ["O", 0.1504, 0.7671, 0.0808], ["Si", 0.7666, 0.9977, 0.9307], ["O", 0.4605, 0.0645, 0.2136], ["O", 0.3948, 0.8536, 0.2196], ["O", 0.0454, 0.9633, 0.0647], ["Be", 0.3897, 0.0718, 0.3275], ["O", 0.7323, 0.4743, 0.0336], ["O", 0.5786, 0.6979, 0.9123], ["O", 0.84, 0.6998, 0.3285], ["Si", 0.5169, 0.9715, 0.9], ["O", 0.8861, 0.7176, 0.7405], ["O", 0.6339, 0.3805, 0.1894], ["Si", 0.9276, 0.9754, 0.1337], ["O", 0.924, 0.4988, 0.6573], ["Be", 0.2607, 0.7893, 0.8542], ["O", 0.9502, 0.4088, 0.0087], ["O", 0.759, 0.1262, 0.896], ["Be", 0.4159, 0.6681, 0.6232], ["O", 0.7824, 0.3435, 0.8593], ["Be", 0.3886, 0.9492, 0.1321], ["Si", 0.5194, 0.4674, 0.6828], ["Si", 0.1755, 0.5833, 0.5572], ["Si", 0.8778, 0.6723, 0.9978], ["O", 0.8311, 0.2719, 0.2017], ["Si", 0.4972, 0.1748, 0.7568], ["Be", 0.4992, 0.8668, 0.6716], ["O", 0.4774, 0.1078, 0.4147], ["Si", 0.7886, 0.6541, 0.4595], ["Be", 0.1205, 0.7961, 0.6695], ["Be", 0.7951, 0.1933, 0.5875], ["O", 0.3169, 0.6395, 0.1245], ["Si", 0.4244, 0.3462, 0.0158], ["O", 0.8289, 0.9264, 0.4086], ["O", 0.1772, 0.825, 0.5392], ["O", 0.0229, 0.8154, 0.3806], ["Be", 0.4324, 0.5778, 0.1533], ["O", 0.8262, 0.9912, 0.0508], ["O", 0.6916, 0.0723, 0.3183], ["O", 0.7011, 0.3376, 0.3783], ["O", 0.5825, 0.7963, 0.1388], ["Si", 0.1635, 0.898, 0.0516], ["O", 0.0994, 0.1152, 0.468], ["Be", 0.5668, 0.6159, 0.8114], ["Si", 0.2472, 0.1576, 0.6939], ["Be", 0.9951, 0.2801, 0.9989], ["Si", 0.2186, 0.6522, 0.0293], ["Be", 0.2912, 0.7893, 0.6079], ["Be", 0.0188, 0.5172, 0.0551], ["Be", 0.2678, 0.9111, 0.2723], ["O", 0.0342, 0.238, 0.1075], ["O", 0.1411, 0.6285, 0.4335], ["O", 0.9494, 0.7715, 0.9428], ["Be", 0.5656, 0.081, 0.3158], ["O", 0.3627, 0.2093, 0.7618], ["O", 0.6817, 0.7252, 0.4908], ["O", 0.4168, 0.2248, 0.062], ["O", 0.4, 0.4137, 0.6996], ["O", 0.5632, 0.853, 0.3666], ["Si", 0.7037, 0.4055, 0.5007], ["O", 0.6425, 0.9451, 0.9411], ["O", 0.2795, 0.0167, 0.3578], ["O", 0.5811, 0.2776, 0.7584], ["O", 0.7566, 0.7165, 0.0409], ["Be", 0.4482, 0.1121, 0.0925], ["Be", 0.3271, 0.7226, 0.2357], ["Si", 0.141, 0.7638, 0.4165], ["O", 0.7858, 0.3323, 0.5754], ["O", 0.8178, 0.49, 0.2571], ["O", 0.5078, 0.1036, 0.6333], ["O", 0.344, 0.3774, 0.9191], ["Si", 0.004, 0.2035, 0.452], ["O", 0.6041, 0.4859, 0.7938], ["O", 0.5829, 0.4243, 0.5639], ["Be", 0.6077, 0.8267, 0.4841], ["O", 0.1636, 0.4542, 0.5673], ["Si", 0.8442, 0.2099, 0.8309], ["O", 0.9609, 0.2173, 0.8909], ["O", 0.0813, 0.6592, 0.6471], ["Si", 0.7507, 0.3727, 0.2553], ["O", 0.4403, 0.9899, 0.0179], ["O", 0.23, 0.7878, 0.3139], ["O", 0.2517, 0.9551, 0.1426], ["Si", 0.9554, 0.2172, 0.2133], ["O", 0.5967, 0.9074, 0.5948], ["Si", 0.6223, 0.703, 0.0384], ["O", 0.9321, 0.6169, 0.1096], ["O", 0.1817, 0.2745, 0.6922], ["Be", 0.9052, 0.3822, 0.6024], ["O", 0.838, 0.922, 0.8344], ["O", 0.903, 0.6761, 0.5278], ["Be", 0.4277, 0.1137, 0.5334], ["O", 0.4484, 0.6676, 0.2706], ["O", 0.1355, 0.5464, 0.0294], ["O", 0.4733, 0.8876, 0.7996], ["O", 0.2938, 0.6393, 0.5912], ["O", 0.9057, 0.8622, 0.202], ["O", 0.1967, 0.0531, 0.7515], ["O", 0.8704, 0.5654, 0.9019], ["O", 0.5626, 0.3658, 0.9703], ["O", 0.0101, 0.2635, 0.333], ["Be", 0.6291, 0.3659, 0.8452], ["Be", 0.6121, 0.0308, 0.5914], ["O", 0.2743, 0.6809, 0.9093], ["Si", 0.6027, 0.4499, 0.0825], ["Be", 0.2178, 0.0755, 0.462], ["O", 0.4208, 0.7924, 0.5975], ["Be", 0.3435, 0.3493, 0.7913], ["O", 0.5222, 0.0985, 0.8581], ["O", 0.5036, 0.6094, 0.6906], ["O", 0.7106, 0.091, 0.5399], ["Si", 0.9312, 0.8247, 0.8192], ["O", 0.0441, 0.8711, 0.7594], ["O", 0.209, 0.9013, 0.9208], ["Si", 0.9432, 0.629, 0.6462], ["O", 0.4447, 0.4444, 0.1206], ["Si", 0.9001, 0.8311, 0.332], ["O", 0.2994, 0.1172, 0.5628]]}, "run_times": ["r²SCAN and HSE06 on the channel's crystal in our DFT code (8 atoms): 8 s on 16 vCPUs (Intel Xeon).", "melt, quench and vibrations of the glass with PET-MAD, 6 runs (130 atoms): 3,384 to 3,526 s each on 4 vCPUs (AMD EPYC).", "r²SCAN relaxation of the glass in our DFT code, 6 runs (130 atoms): 120 to 765 s each on 16 vCPUs (AMD EPYC, Intel Xeon).", "levels of the glass in our DFT code, once with HSE06 and twice with dielectric-dependent PBE0, 6 runs (130 atoms): 273 to 659 s each on 16 vCPUs (AMD EPYC, Intel Xeon).", "melt and quench of the insulator on the channel with PET-MAD, 10 runs (300 atoms): 1,298 to 2,126 s each on 16 vCPUs (AMD EPYC).", "r²SCAN relaxation of the stack in our DFT code, 10 runs (396 atoms): 150 to 310 s each on 16 vCPUs (AMD EPYC, Intel Xeon)."]}